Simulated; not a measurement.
{"material": "TaB₂ on AlGaN₂(10-10)", "family": "contacts to nitride semiconductors", "design": {"semiconductor": "AlGaN2", "face": "(10-10)", "contact": "TaB2"}, "name": "TaB₂ on AlGaN₂(10-10)", "semiconductor": "AlGaN2", "semiconductor_face": "(10-10)", "contact": "TaB2", "contact_structure": "AlB₂ type", "contact_space_group": "P6/mmm", "spin": "none, so any magnetic order is left out", "terminating_element": null, "segregated_element": null, "method": "Periodic cells of alternating semiconductor and contact, each with two interfaces and its own orientation of the contact, which takes the strain. The learned potential PET-MAD chose each cell's endings and arrangement. Our DFT code then relaxed all but the semiconductor's middle in r²SCAN (PAW, 480 eV). A barrier joins r²SCAN's Fermi level to the bulk's HSE06 band edges through the electrostatic potential in that middle, with spin–orbit coupling in the valence edge. It is the named face's, and the interface energy is the mean of that face's and the opposite one's. The interface energy is against the bulk semiconductor and the strained contact, whose strain energy is the learned potential's, at the chemical potentials given, which are in the middle of any range that is left free, and against the pure element for any added atoms. That with no reservoir has each cell at the potentials that favour it least, of those that the two crystals allow with the difference between the two mixed elements held as given. A relaxation has settled once its forces are under 0.12 eV/Å and the next step promises under 0.03 eV, or once they are under 0.35 eV/Å and two steps have gained under 0.03 eV.", "check_against_measurements": {"summary": "This method failed its comparison with measurements on such contacts. Against published electron barriers of 13 contacts on GaN and AlN, it was 1.16 eV off (root mean square), though studies of n-type and p-type layers differ by more than that among themselves. Within one study, the difference between two contacts was 1.00 eV off, which is worse than the 0.42 eV of predicting none. AlGaN₂, BN, most compounds and interface energies are unchecked. That comparison came before the search was made to favour stoichiometric faces, and a rerun of most of its cases was still worse than predicting none. The calculated gaps of GaN and AlN are 3.15 and 5.61 eV, against a measured 3.43 (Liu et al., MRS Proceedings) and 6.02 (Physical Review B 82, 075208, 2010). So these values are this method's, and aren't known to be a real contact's.", "properties": {}}, "notes": ["this face is nonpolar, but the ordered crystal's two sides differ, so the barrier is one side's, and is rough, as the potential's slope in the semiconductor's middle is followed in a straight line to the face", "every interface is clean and at 0 K; the search lets the outer 3 to 4 Å of each crystal mix, which for a reactive metal can take up most or all of the contact, as that may be only 11 Å thick", "the search is short and can miss the lowest arrangement, and the barriers have no image lowering or band bending", "the k-mesh is shifted to leave out the zone's centre, so states at a band's very edge aren't sampled; a negative barrier means that the Fermi level lies in the band, and its size is rough", "VASP supplied the band edges' small steps from the k-mesh to the true extrema, and the spin–orbit shift", "the two mixed elements' chemical potentials differ as the energies of formation of AlN and GaN do, or as nearly as the contact allows", "in choosing the cells, any more or less N than a stoichiometric face has was priced at whichever end of the semiconductor's range of chemical potentials favours it least", "AlGaN₂ is an ordered crystal, which stands for the alloy with equal parts"], "electron_barrier_eV": 1.16, "hole_barrier_eV": 3.03, "hse06_band_gap_eV": 4.18, "interface_energy_J_per_m2": 1.51, "interface_energy_with_no_reservoir_J_per_m2": 2.15, "values_are": "means over the cells", "cells_without_a_result": 0, "barrier_standard_error_eV": 0.62, "barrier_standard_error_is": "from these cells' scatter", "chemical_potentials_against_the_elements_eV": {"Al": -2.6, "Ga": -0.65, "N": -0.65, "Ta": -1.02, "B": -0.51}, "cells": [{"contact_face": "(0001)", "contact_strains_percent": [1.8, -4.8], "area_angstrom2": 32.1, "formula": "Al18B33Ga18N38Ta20", "electron_barrier_eV": 0.53, "hole_barrier_eV": 3.65, "interface_energy_J_per_m2": 1.27, "rough_electron_barrier_at_the_opposite_face_eV": 1.61, "k_mesh": [6, 6, 1], "largest_force_eV_per_angstrom": 0.106, "relaxation_settled": true, "thickest_mixed_layer_angstrom": 0.0, "contact_atoms": 53, "contact_atoms_over_3.6_angstrom_from_the_semiconductors": 36, "structure_from_the_learned_potential": {"lattice_angstrom": [[3.145, 5.098, 0.0], [-3.145, 5.098, 0.0], [-0.007, 1.126, 40.919]], "species": ["B", "B", "B", "B", "B", "B", "B", "B", "Ta", "Ta", "Ta", "Ta", "B", "Ga", "Ga", "N", "N", "N", "N", "Al", "Al", "N", "Ga", "Ga", "N", "Al", "N", "N", "Al", "N", "N", "Ga", "Ga", "Al", "N", "Al", "N", "Ga", "N", "Ga", "N", "Al", "N", "Al", "N", "Ga", "N", "Ga", "N", "Al", "N", "Al", "N", "Ga", "N", "Ga", "N", "Al", "N", "Al", "N", "Ga", "N", "Ga", "N", "Al", "N", "Al", "N", "Ga", "N", "Ga", "N", "Al", "Al", "N", "N", "N", "N", "Ga", "Ga", "Al", "Al", "N", "N", "N", "N", "Ta", "Ta", "Ta", "Ta", "B", "B", "B", "B", "B", "B", "B", "B", "Ta", "Ta", "Ta", "Ta", "B", "B", "B", "B", "B", "B", "B", "B", "Ta", "Ta", "Ta", "Ta", "B", "B", "B", "B", "B", "B", "B", "B", "Ta", "Ta", "Ta", "Ta"], "cartesian_positions_angstrom": [[-0.002, 3.779, -16.908], [0.008, 8.877, -16.908], [0.004, 7.145, -16.903], [0.001, 2.047, -16.903], [1.576, 6.304, -16.895], [-1.57, 4.622, -16.89], [1.576, 4.625, -16.891], [-1.57, 6.308, -16.878], [1.574, 2.932, -15.377], [-1.571, 2.913, -15.346], [0.001, 5.452, -15.185], [0.006, 0.353, -15.181], [1.571, 6.044, -13.508], [0.151, 2.658, -13.192], [-0.161, 7.754, -13.188], [0.237, 5.73, -13.068], [-0.241, 0.632, -13.067], [0.002, 3.212, -11.366], [-0.004, 8.309, -11.365], [0.017, 5.094, -11.318], [-0.015, 10.192, -11.318], [-1.572, 5.672, -10.467], [1.572, 7.63, -10.452], [-1.574, 7.633, -10.434], [1.573, 5.674, -10.405], [-1.572, 5.102, -8.62], [-1.574, 3.21, -8.646], [1.572, 3.202, -8.633], [1.573, 5.099, -8.598], [-0.004, 5.676, -7.717], [0.004, 0.579, -7.717], [-0.004, 2.543, -7.715], [0.003, 7.641, -7.716], [-0.001, 5.106, -5.893], [-0.001, 3.211, -5.91], [0.002, 0.008, -5.894], [0.0, 8.309, -5.91], [-1.573, 2.55, -4.994], [1.573, 5.681, -4.994], [1.573, 2.55, -4.994], [-1.573, 5.681, -4.994], [1.573, 5.109, -3.178], [1.573, 3.217, -3.178], [-1.573, 5.109, -3.178], [-1.573, 3.217, -3.178], [0.0, 2.55, -2.27], [0.0, 0.584, -2.27], [0.0, 7.647, -2.27], [0.0, 5.681, -2.27], [0.0, 0.012, -0.454], [0.0, 8.314, -0.454], [0.0, 5.109, -0.454], [0.0, 3.217, -0.454], [1.573, 2.55, 0.454], [-1.573, 5.681, 0.454], [-1.573, 2.55, 0.454], [1.573, 5.681, 0.454], [-1.573, 5.109, 2.27], [-1.573, 3.217, 2.27], [1.573, 5.109, 2.27], [1.573, 3.217, 2.27], [0.0, 7.647, 3.178], [0.0, 5.681, 3.178], [0.0, 2.55, 3.178], [0.0, 0.584, 3.178], [0.0, 5.109, 4.994], [0.0, 3.217, 4.994], [0.0, 0.012, 4.994], [0.0, 8.314, 4.994], [-1.572, 2.558, 5.917], [1.572, 5.69, 5.874], [1.573, 2.558, 5.917], [-1.573, 5.69, 5.874], [1.574, 5.108, 7.627], [-1.572, 5.108, 7.627], [1.573, 3.219, 7.838], [-1.573, 3.219, 7.838], [0.0, 0.607, 8.474], [0.0, 5.704, 8.474], [0.0, 2.544, 8.757], [0.0, 7.642, 8.757], [0.003, 5.039, 10.147], [0.003, 10.137, 10.147], [0.001, 3.259, 10.775], [0.001, 8.357, 10.775], [1.574, 5.715, 10.995], [-1.571, 5.715, 10.995], [-0.002, 6.667, 12.308], [-0.002, 1.57, 12.308], [1.572, 3.996, 12.306], [-1.574, 3.996, 12.306], [-0.001, 9.995, 13.921], [-0.001, 4.898, 13.921], [-1.574, 5.735, 13.927], [1.572, 5.735, 13.927], [-0.001, 8.289, 13.942], [-0.001, 3.192, 13.942], [-1.574, 7.437, 13.966], [1.571, 7.437, 13.966], [1.571, 4.04, 15.595], [-0.001, 6.585, 15.598], [-0.001, 1.487, 15.598], [-1.574, 4.04, 15.595], [-0.002, 8.282, 17.289], [1.571, 5.733, 17.289], [-1.575, 5.733, 17.289], [-0.002, 3.185, 17.289], [-0.002, 9.99, 17.292], [1.57, 7.442, 17.293], [-1.575, 7.442, 17.293], [-0.002, 4.893, 17.292], [1.57, 4.04, 18.971], [-0.003, 6.588, 18.974], [-0.003, 1.49, 18.974], [-1.576, 4.039, 18.972], [-0.004, 8.285, 20.659], [1.569, 5.732, 20.661], [-1.576, 5.732, 20.66], [-0.003, 3.188, 20.659], [-0.004, 9.989, 20.66], [1.569, 7.444, 20.66], [-1.576, 7.445, 20.66], [-0.003, 4.892, 20.66], [1.569, 4.04, 22.346], [-0.005, 6.589, 22.332], [-0.003, 1.492, 22.332], [-1.576, 4.038, 22.347]]}, "structure_relaxed_in_r2scan": {"lattice_angstrom": [[3.145, 5.098, 0.0], [-3.145, 5.098, 0.0], [-0.001, 1.17, 40.863]], "species": ["B", "B", "B", "B", "B", "B", "B", "B", "Ta", "Ta", "Ta", "Ta", "B", "Ga", "Ga", "N", "N", "N", "N", "Al", "Al", "N", "Ga", "Ga", "N", "Al", "N", "N", "Al", "N", "N", "Ga", "Ga", "Al", "N", "Al", "N", "Ga", "N", "Ga", "N", "Al", "N", "Al", "N", "Ga", "N", "Ga", "N", "Al", "N", "Al", "N", "Ga", "N", "Ga", "N", "Al", "N", "Al", "N", "Ga", "N", "Ga", "N", "Al", "N", "Al", "N", "Ga", "N", "Ga", "N", "Al", "Al", "N", "N", "N", "N", "Ga", "Ga", "Al", "Al", "N", "N", "N", "N", "Ta", "Ta", "Ta", "Ta", "B", "B", "B", "B", "B", "B", "B", "B", "Ta", "Ta", "Ta", "Ta", "B", "B", "B", "B", "B", "B", "B", "B", "Ta", "Ta", "Ta", "Ta", "B", "B", "B", "B", "B", "B", "B", "B", "Ta", "Ta", "Ta", "Ta"], "cartesian_positions_angstrom": [[-0.008, 3.72, -16.882], [0.008, 8.818, -16.882], [0.008, 7.091, -16.89], [-0.008, 1.993, -16.89], [1.573, 6.25, -16.881], [-1.573, 4.57, -16.889], [1.573, 4.575, -16.885], [-1.573, 6.246, -16.885], [1.573, 2.864, -15.413], [-1.573, 2.86, -15.347], [-0.013, 5.416, -15.128], [0.013, 0.319, -15.128], [1.573, 6.112, -13.526], [0.119, 2.728, -13.216], [-0.118, 7.826, -13.217], [0.238, 5.726, -13.062], [-0.237, 0.629, -13.062], [0.006, 3.232, -11.35], [-0.006, 8.33, -11.35], [0.015, 5.115, -11.316], [-0.015, 10.213, -11.316], [-1.573, 5.693, -10.443], [1.573, 7.647, -10.467], [-1.573, 7.652, -10.446], [1.573, 5.695, -10.392], [-1.573, 5.113, -8.624], [-1.573, 3.22, -8.636], [1.573, 3.214, -8.621], [1.573, 5.111, -8.605], [-0.003, 5.686, -7.707], [0.003, 0.589, -7.707], [-0.003, 2.551, -7.722], [0.003, 7.649, -7.722], [-0.002, 5.108, -5.901], [-0.001, 3.213, -5.899], [0.002, 0.01, -5.901], [0.001, 8.311, -5.899], [-1.573, 2.55, -4.994], [1.573, 5.681, -4.994], [1.573, 2.55, -4.994], [-1.573, 5.681, -4.994], [1.573, 5.109, -3.178], [1.573, 3.217, -3.178], [-1.573, 5.109, -3.178], [-1.573, 3.217, -3.178], [0.0, 2.55, -2.27], [0.0, 0.584, -2.27], [0.0, 7.647, -2.27], [0.0, 5.681, -2.27], [0.0, 0.012, -0.454], [0.0, 8.314, -0.454], [0.0, 5.109, -0.454], [0.0, 3.217, -0.454], [1.573, 2.55, 0.454], [-1.573, 5.681, 0.454], [-1.573, 2.55, 0.454], [1.573, 5.681, 0.454], [-1.573, 5.109, 2.27], [-1.573, 3.217, 2.27], [1.573, 5.109, 2.27], [1.573, 3.217, 2.27], [0.0, 7.647, 3.178], [0.0, 5.681, 3.178], [0.0, 2.55, 3.178], [0.0, 0.584, 3.178], [0.0, 5.109, 4.994], [0.0, 3.217, 4.994], [0.0, 0.012, 4.994], [0.0, 8.314, 4.994], [-1.573, 2.562, 5.939], [1.573, 5.697, 5.857], [1.573, 2.562, 5.939], [-1.573, 5.697, 5.857], [1.572, 5.125, 7.63], [-1.573, 5.125, 7.63], [1.572, 3.231, 7.815], [-1.573, 3.231, 7.815], [-0.0, 0.627, 8.452], [-0.0, 5.725, 8.452], [-0.0, 2.563, 8.787], [-0.0, 7.66, 8.787], [0.0, 5.056, 10.146], [-0.001, 10.153, 10.146], [-0.001, 3.264, 10.744], [0.0, 8.362, 10.744], [1.572, 5.727, 10.956], [-1.573, 5.728, 10.954], [-0.005, 6.662, 12.283], [0.004, 1.565, 12.283], [1.572, 3.998, 12.281], [-1.573, 4.001, 12.28], [-0.001, 9.989, 13.93], [-0.0, 4.892, 13.93], [-1.573, 5.73, 13.894], [1.572, 5.731, 13.888], [0.0, 8.288, 13.886], [-0.001, 3.19, 13.886], [-1.573, 7.431, 13.964], [1.572, 7.43, 13.959], [1.572, 4.035, 15.597], [0.002, 6.584, 15.59], [-0.003, 1.486, 15.59], [-1.574, 4.032, 15.601], [-0.001, 8.275, 17.27], [1.572, 5.728, 17.267], [-1.574, 5.729, 17.268], [-0.001, 3.178, 17.27], [-0.001, 9.981, 17.259], [1.572, 7.432, 17.261], [-1.574, 7.432, 17.26], [-0.0, 4.884, 17.259], [1.572, 4.031, 18.943], [0.002, 6.573, 18.943], [-0.004, 1.475, 18.943], [-1.574, 4.024, 18.938], [-0.002, 8.274, 20.623], [1.572, 5.726, 20.618], [-1.574, 5.725, 20.617], [-0.0, 3.176, 20.623], [0.0, 9.975, 20.614], [1.572, 7.428, 20.614], [-1.574, 7.425, 20.609], [-0.002, 4.877, 20.614], [1.572, 4.021, 22.269], [0.002, 6.572, 22.267], [-0.004, 1.474, 22.267], [-1.574, 4.028, 22.28]]}}, {"contact_face": "(10-10)", "contact_strains_percent": [2.8, 1.8], "area_angstrom2": 64.1, "formula": "Al32B59Ga36N68Ta30", "electron_barrier_eV": 1.78, "hole_barrier_eV": 2.4, "interface_energy_J_per_m2": 1.75, "rough_electron_barrier_at_the_opposite_face_eV": 1.7, "k_mesh": [4, 4, 1], "largest_force_eV_per_angstrom": 0.046, "relaxation_settled": true, "thickest_mixed_layer_angstrom": 0.0, "contact_atoms": 89, "contact_atoms_over_3.6_angstrom_from_the_semiconductors": 58, "structure_from_the_learned_potential": {"lattice_angstrom": [[6.291, 0.0, 0.0], [0.0, 10.195, 0.0], [1.197, -4.205, 37.028]], "species": ["Ta", "Ta", "Ta", "Ta", "Ta", "Ta", "B", "B", "B", "B", "B", "B", "B", "B", "B", "B", "B", "B", "Ta", "Ta", "Ta", "Ta", "Ta", "Ta", "B", "N", "N", "Ga", "Ga", "Ga", "N", "Ga", "N", "Al", "Al", "N", "N", "Al", "Al", "N", "N", "N", "N", "N", "N", "Ga", "Ga", "Ga", "Ga", "Al", "N", "Al", "N", "Al", "N", "Al", "N", "Ga", "N", "Ga", "N", "Ga", "N", "Ga", "N", "Al", "N", "Al", "N", "Al", "N", "Al", "N", "Ga", "N", "Ga", "N", "Ga", "N", "Ga", "N", "Al", "N", "Al", "N", "Al", "N", "Al", "N", "Ga", "N", "Ga", "N", "Ga", "N", "Ga", "N", "Al", "N", "Al", "N", "Al", "N", "Al", "N", "Ga", "N", "Ga", "N", "Ga", "N", "Ga", "N", "Al", "N", "Al", "N", "Al", "N", "Al", "N", "Ga", "N", "Ga", "N", "Ga", "N", "Ga", "N", "Al", "Al", "Al", "Al", "N", "N", "N", "N", "N", "N", "N", "N", "Ga", "Ga", "Ga", "Ga", "Al", "Al", "N", "N", "Al", "Al", "N", "N", "N", "N", "N", "N", "Ga", "Ga", "Ga", "Ga", "B", "B", "B", "B", "B", "B", "B", "B", "B", "B", "Ta", "Ta", "Ta", "Ta", "Ta", "Ta", "B", "B", "B", "B", "B", "B", "B", "B", "B", "B", "B", "B", "Ta", "Ta", "Ta", "Ta", "Ta", "Ta", "B", "B", "B", "B", "B", "B", "B", "B", "B", "B", "B", "B", "Ta", "Ta", "Ta", "Ta", "Ta", "Ta", "B", "B", "B", "B", "B", "B", "B", "B", "B", "B", "B", "B"], "cartesian_positions_angstrom": [[5.082, 5.375, -14.704], [5.099, 8.738, -14.716], [1.948, 8.742, -14.71], [1.931, 5.375, -14.699], [5.099, 2.035, -14.702], [1.948, 2.032, -14.697], [3.538, 0.287, -13.872], [0.398, 0.289, -13.861], [3.506, 7.044, -13.793], [0.36, 7.054, -13.782], [3.505, 3.717, -13.766], [0.358, 3.708, -13.758], [5.119, 0.284, -13.0], [1.985, 0.282, -12.99], [5.074, 7.074, -12.918], [1.928, 7.084, -12.916], [1.926, 3.692, -12.893], [5.072, 3.701, -12.888], [3.541, 8.862, -12.172], [0.378, 8.889, -12.136], [3.547, 1.881, -12.135], [0.382, 1.856, -12.096], [3.469, 5.407, -11.972], [0.311, 5.403, -11.97], [2.094, 0.257, -11.121], [3.478, 0.22, -10.589], [0.752, 0.252, -10.525], [1.884, 3.322, -10.465], [5.031, 3.252, -10.456], [5.004, 7.484, -10.44], [4.99, 5.451, -10.408], [1.832, 7.45, -10.425], [1.842, 5.441, -10.4], [4.474, 10.151, -8.795], [1.373, 10.148, -8.708], [4.759, 8.269, -8.668], [1.623, 8.249, -8.648], [4.788, 5.134, -8.526], [1.641, 5.135, -8.509], [1.615, 3.259, -8.555], [4.758, 3.263, -8.554], [6.119, 0.555, -7.791], [2.997, 0.562, -7.765], [3.213, 5.712, -7.68], [0.061, 5.716, -7.681], [0.019, 2.505, -7.73], [3.166, 2.513, -7.722], [0.034, 7.667, -7.699], [3.189, 7.66, -7.694], [3.127, 0.019, -5.912], [3.153, 8.322, -5.902], [3.157, 5.095, -5.873], [3.152, 3.201, -5.911], [-0.03, 0.021, -5.923], [0.006, 8.324, -5.905], [0.009, 5.094, -5.875], [0.007, 3.198, -5.916], [1.573, 7.647, -4.994], [1.573, 5.681, -4.994], [1.573, 2.55, -4.994], [1.573, 0.584, -4.994], [4.718, 7.647, -4.994], [4.718, 5.681, -4.994], [4.718, 2.55, -4.994], [4.718, 0.584, -4.994], [4.718, 0.012, -3.178], [4.718, 8.314, -3.178], [4.718, 5.109, -3.178], [4.718, 3.217, -3.178], [1.573, 0.012, -3.178], [1.573, 8.314, -3.178], [1.573, 5.109, -3.178], [1.573, 3.217, -3.178], [3.145, 7.647, -2.27], [3.145, 5.681, -2.27], [3.145, 2.55, -2.27], [3.145, 0.584, -2.27], [0.0, 7.647, -2.27], [0.0, 5.681, -2.27], [0.0, 2.55, -2.27], [0.0, 0.584, -2.27], [0.0, 0.012, -0.454], [0.0, 8.314, -0.454], [0.0, 5.109, -0.454], [0.0, 3.217, -0.454], [3.145, 0.012, -0.454], [3.145, 8.314, -0.454], [3.145, 5.109, -0.454], [3.145, 3.217, -0.454], [4.718, 7.647, 0.454], [4.718, 5.681, 0.454], [4.718, 2.55, 0.454], [4.718, 0.584, 0.454], [1.573, 7.647, 0.454], [1.573, 5.681, 0.454], [1.573, 2.55, 0.454], [1.573, 0.584, 0.454], [1.573, 0.012, 2.27], [1.573, 8.314, 2.27], [1.573, 5.109, 2.27], [1.573, 3.217, 2.27], [4.718, 0.012, 2.27], [4.718, 8.314, 2.27], [4.718, 5.109, 2.27], [4.718, 3.217, 2.27], [0.0, 7.647, 3.178], [0.0, 5.681, 3.178], [0.0, 2.55, 3.178], [0.0, 0.584, 3.178], [3.145, 7.647, 3.178], [3.145, 5.681, 3.178], [3.145, 2.55, 3.178], [3.145, 0.584, 3.178], [3.145, 0.012, 4.994], [3.145, 8.314, 4.994], [3.145, 5.109, 4.994], [3.145, 3.217, 4.994], [0.0, 0.012, 4.994], [0.0, 8.314, 4.994], [0.0, 5.109, 4.994], [0.0, 3.217, 4.994], [1.573, 7.649, 5.892], [1.572, 5.683, 5.897], [1.573, 2.557, 5.915], [1.572, 0.593, 5.896], [4.718, 7.649, 5.892], [4.718, 5.683, 5.897], [4.718, 2.557, 5.915], [4.718, 0.593, 5.896], [4.719, 5.103, 7.698], [1.574, 5.103, 7.698], [4.719, 10.218, 7.695], [1.574, 10.218, 7.695], [4.718, 8.317, 7.712], [1.572, 8.317, 7.712], [1.574, 3.213, 7.764], [4.719, 3.213, 7.764], [3.146, 5.665, 8.596], [6.291, 5.665, 8.596], [6.291, 0.616, 8.596], [3.146, 0.616, 8.596], [6.291, 7.631, 8.596], [3.145, 7.631, 8.596], [3.147, 2.572, 8.69], [0.001, 2.572, 8.69], [6.292, 10.229, 10.362], [3.146, 10.229, 10.362], [6.29, 8.362, 10.392], [3.145, 8.362, 10.392], [3.146, 5.111, 10.403], [6.292, 5.111, 10.403], [6.293, 3.201, 10.589], [3.148, 3.201, 10.589], [1.573, 5.815, 11.161], [4.718, 5.815, 11.161], [4.719, 0.533, 11.291], [1.574, 0.533, 11.291], [1.572, 7.817, 11.322], [4.718, 7.817, 11.322], [1.575, 2.553, 11.618], [4.721, 2.553, 11.618], [4.718, 9.986, 12.62], [1.573, 9.986, 12.62], [4.718, 6.016, 12.637], [1.573, 6.016, 12.637], [3.146, 9.806, 13.484], [6.292, 9.806, 13.484], [3.146, 6.155, 13.495], [6.291, 6.155, 13.494], [3.146, 2.855, 13.607], [0.0, 2.855, 13.607], [4.718, 8.0, 14.244], [1.573, 8.0, 14.244], [1.573, 4.471, 14.413], [4.718, 4.472, 14.413], [4.718, 1.273, 14.44], [1.573, 1.273, 14.44], [3.144, 9.688, 15.214], [6.289, 9.688, 15.214], [3.144, 6.264, 15.216], [6.289, 6.264, 15.216], [3.144, 2.872, 15.326], [6.29, 2.873, 15.326], [4.716, 9.668, 16.097], [4.716, 6.276, 16.092], [4.716, 2.876, 16.203], [1.571, 9.668, 16.097], [1.571, 6.276, 16.093], [1.57, 2.876, 16.203], [3.144, 7.98, 16.975], [3.144, 4.58, 17.031], [3.143, 1.167, 17.036], [6.289, 7.98, 16.976], [6.289, 4.58, 17.032], [6.289, 1.167, 17.036], [4.716, 9.661, 17.882], [4.717, 6.287, 17.88], [4.716, 2.874, 17.941], [1.571, 9.66, 17.882], [1.571, 6.287, 17.881], [1.57, 2.874, 17.941], [3.142, 9.662, 18.772], [3.144, 6.288, 18.769], [3.142, 2.873, 18.802], [6.288, 9.663, 18.771], [6.29, 6.288, 18.773], [6.288, 2.872, 18.802], [1.571, 7.99, 19.65], [1.572, 4.583, 19.67], [1.569, 1.156, 19.673], [4.716, 7.99, 19.649], [4.717, 4.583, 19.669], [4.714, 1.156, 19.673], [3.14, 9.676, 20.552], [3.147, 6.286, 20.54], [3.14, 2.862, 20.557], [6.286, 9.676, 20.55], [6.293, 6.286, 20.546], [6.287, 2.861, 20.555], [1.565, 9.682, 21.443], [1.581, 6.286, 21.415], [1.566, 2.857, 21.436], [4.712, 9.684, 21.442], [4.719, 6.286, 21.412], [4.712, 2.856, 21.433]]}, "structure_relaxed_in_r2scan": {"lattice_angstrom": [[6.291, 0.0, 0.0], [0.0, 10.195, 0.0], [1.177, -4.23, 37.05]], "species": ["Ta", "Ta", "Ta", "Ta", "Ta", "Ta", "B", "B", "B", "B", "B", "B", "B", "B", "B", "B", "B", "B", "Ta", "Ta", "Ta", "Ta", "Ta", "Ta", "B", "N", "N", "Ga", "Ga", "Ga", "N", "Ga", "N", "Al", "Al", "N", "N", "Al", "Al", "N", "N", "N", "N", "N", "N", "Ga", "Ga", "Ga", "Ga", "Al", "N", "Al", "N", "Al", "N", "Al", "N", "Ga", "N", "Ga", "N", "Ga", "N", "Ga", "N", "Al", "N", "Al", "N", "Al", "N", "Al", "N", "Ga", "N", "Ga", "N", "Ga", "N", "Ga", "N", "Al", "N", "Al", "N", "Al", "N", "Al", "N", "Ga", "N", "Ga", "N", "Ga", "N", "Ga", "N", "Al", "N", "Al", "N", "Al", "N", "Al", "N", "Ga", "N", "Ga", "N", "Ga", "N", "Ga", "N", "Al", "N", "Al", "N", "Al", "N", "Al", "N", "Ga", "N", "Ga", "N", "Ga", "N", "Ga", "N", "Al", "Al", "Al", "Al", "N", "N", "N", "N", "N", "N", "N", "N", "Ga", "Ga", "Ga", "Ga", "Al", "Al", "N", "N", "Al", "Al", "N", "N", "N", "N", "N", "N", "Ga", "Ga", "Ga", "Ga", "B", "B", "B", "B", "B", "B", "B", "B", "B", "B", "Ta", "Ta", "Ta", "Ta", "Ta", "Ta", "B", "B", "B", "B", "B", "B", "B", "B", "B", "B", "B", "B", "Ta", "Ta", "Ta", "Ta", "Ta", "Ta", "B", "B", "B", "B", "B", "B", "B", "B", "B", "B", "B", "B", "Ta", "Ta", "Ta", "Ta", "Ta", "Ta", "B", "B", "B", "B", "B", "B", "B", "B", "B", "B", "B", "B"], "cartesian_positions_angstrom": [[5.102, 5.378, -14.75], [5.121, 8.762, -14.743], [1.971, 8.765, -14.743], [1.958, 5.381, -14.767], [5.119, 2.022, -14.731], [1.97, 2.02, -14.736], [3.559, 0.285, -13.887], [0.41, 0.29, -13.872], [3.53, 7.047, -13.845], [0.385, 7.056, -13.835], [3.53, 3.732, -13.817], [0.384, 3.724, -13.809], [5.133, 0.29, -12.999], [1.999, 0.288, -12.992], [5.101, 7.059, -12.978], [1.954, 7.07, -12.978], [1.954, 3.716, -12.954], [5.1, 3.731, -12.949], [3.558, 8.862, -12.192], [0.405, 8.889, -12.155], [3.555, 1.892, -12.169], [0.409, 1.866, -12.127], [3.512, 5.418, -11.988], [0.346, 5.413, -11.988], [2.115, 0.268, -11.081], [3.485, 0.217, -10.56], [0.781, 0.265, -10.519], [1.894, 3.319, -10.48], [5.032, 3.21, -10.458], [5.013, 7.525, -10.442], [5.014, 5.466, -10.414], [1.854, 7.476, -10.43], [1.862, 5.451, -10.404], [4.467, 10.156, -8.806], [1.372, 10.149, -8.7], [4.752, 8.272, -8.651], [1.619, 8.254, -8.639], [4.79, 5.135, -8.543], [1.642, 5.136, -8.521], [1.611, 3.259, -8.564], [4.752, 3.26, -8.556], [6.117, 0.563, -7.779], [2.995, 0.568, -7.753], [3.214, 5.711, -7.676], [0.06, 5.716, -7.677], [0.02, 2.509, -7.737], [3.163, 2.516, -7.728], [0.03, 7.665, -7.704], [3.185, 7.658, -7.696], [3.127, 0.019, -5.919], [3.152, 8.32, -5.893], [3.157, 5.095, -5.881], [3.152, 3.202, -5.906], [-0.03, 0.02, -5.93], [0.006, 8.321, -5.898], [0.008, 5.095, -5.883], [0.007, 3.2, -5.911], [1.573, 7.647, -4.994], [1.573, 5.681, -4.994], [1.573, 2.55, -4.994], [1.573, 0.584, -4.994], [4.718, 7.647, -4.994], [4.718, 5.681, -4.994], [4.718, 2.55, -4.994], [4.718, 0.584, -4.994], [4.718, 0.012, -3.178], [4.718, 8.314, -3.178], [4.718, 5.109, -3.178], [4.718, 3.217, -3.178], [1.573, 0.012, -3.178], [1.573, 8.314, -3.178], [1.573, 5.109, -3.178], [1.573, 3.217, -3.178], [3.145, 7.647, -2.27], [3.145, 5.681, -2.27], [3.145, 2.55, -2.27], [3.145, 0.584, -2.27], [0.0, 7.647, -2.27], [0.0, 5.681, -2.27], [0.0, 2.55, -2.27], [0.0, 0.584, -2.27], [0.0, 0.012, -0.454], [0.0, 8.314, -0.454], [0.0, 5.109, -0.454], [0.0, 3.217, -0.454], [3.145, 0.012, -0.454], [3.145, 8.314, -0.454], [3.145, 5.109, -0.454], [3.145, 3.217, -0.454], [4.718, 7.647, 0.454], [4.718, 5.681, 0.454], [4.718, 2.55, 0.454], [4.718, 0.584, 0.454], [1.573, 7.647, 0.454], [1.573, 5.681, 0.454], [1.573, 2.55, 0.454], [1.573, 0.584, 0.454], [1.573, 0.012, 2.27], [1.573, 8.314, 2.27], [1.573, 5.109, 2.27], [1.573, 3.217, 2.27], [4.718, 0.012, 2.27], [4.718, 8.314, 2.27], [4.718, 5.109, 2.27], [4.718, 3.217, 2.27], [0.0, 7.647, 3.178], [0.0, 5.681, 3.178], [0.0, 2.55, 3.178], [0.0, 0.584, 3.178], [3.145, 7.647, 3.178], [3.145, 5.681, 3.178], [3.145, 2.55, 3.178], [3.145, 0.584, 3.178], [3.145, 0.012, 4.994], [3.145, 8.314, 4.994], [3.145, 5.109, 4.994], [3.145, 3.217, 4.994], [0.0, 0.012, 4.994], [0.0, 8.314, 4.994], [0.0, 5.109, 4.994], [0.0, 3.217, 4.994], [1.573, 7.65, 5.897], [1.573, 5.688, 5.89], [1.573, 2.556, 5.921], [1.573, 0.595, 5.892], [4.718, 7.65, 5.897], [4.718, 5.688, 5.89], [4.718, 2.556, 5.921], [4.718, 0.595, 5.892], [4.718, 5.107, 7.696], [1.573, 5.107, 7.696], [4.718, 10.224, 7.699], [1.572, 10.224, 7.699], [4.718, 8.324, 7.711], [1.572, 8.323, 7.711], [1.573, 3.217, 7.757], [4.718, 3.217, 7.757], [3.145, 5.679, 8.582], [6.291, 5.679, 8.582], [6.291, 0.622, 8.591], [3.145, 0.622, 8.591], [6.291, 7.637, 8.606], [3.145, 7.637, 8.606], [3.145, 2.58, 8.702], [-0.0, 2.58, 8.702], [6.29, 10.245, 10.37], [3.145, 10.245, 10.37], [6.29, 8.368, 10.395], [3.145, 8.368, 10.395], [3.145, 5.113, 10.396], [6.29, 5.112, 10.396], [6.291, 3.213, 10.573], [3.145, 3.214, 10.573], [1.572, 5.816, 11.139], [4.718, 5.816, 11.14], [4.718, 0.539, 11.282], [1.572, 0.539, 11.282], [1.572, 7.819, 11.333], [4.718, 7.82, 11.333], [1.573, 2.564, 11.646], [4.718, 2.564, 11.646], [4.716, 9.958, 12.609], [1.572, 9.958, 12.609], [4.718, 5.994, 12.621], [1.572, 5.992, 12.62], [3.144, 9.764, 13.463], [6.29, 9.765, 13.464], [3.145, 6.141, 13.472], [6.29, 6.142, 13.473], [3.145, 2.833, 13.568], [-0.001, 2.834, 13.566], [4.717, 7.967, 14.246], [1.573, 7.964, 14.246], [1.573, 4.476, 14.376], [4.718, 4.474, 14.377], [4.717, 1.22, 14.404], [1.57, 1.222, 14.402], [3.144, 9.658, 15.196], [6.29, 9.656, 15.196], [3.145, 6.246, 15.19], [6.29, 6.245, 15.192], [3.144, 2.85, 15.29], [6.29, 2.85, 15.288], [4.718, 9.647, 16.089], [4.717, 6.258, 16.076], [4.718, 2.855, 16.193], [1.571, 9.647, 16.088], [1.573, 6.256, 16.075], [1.571, 2.855, 16.193], [3.144, 7.949, 16.952], [3.144, 4.561, 17.004], [3.144, 1.155, 17.022], [6.29, 7.951, 16.952], [6.29, 4.558, 17.006], [6.29, 1.153, 17.017], [4.718, 9.646, 17.86], [4.717, 6.269, 17.848], [4.718, 2.856, 17.904], [1.571, 9.647, 17.86], [1.572, 6.269, 17.847], [1.571, 2.856, 17.904], [3.144, 9.624, 18.762], [3.145, 6.28, 18.75], [3.144, 2.867, 18.781], [6.289, 9.627, 18.761], [6.29, 6.28, 18.751], [6.29, 2.866, 18.779], [1.574, 7.945, 19.639], [1.573, 4.595, 19.647], [1.567, 1.141, 19.675], [4.72, 7.946, 19.64], [4.72, 4.59, 19.647], [4.716, 1.141, 19.673], [3.143, 9.649, 20.529], [3.148, 6.264, 20.521], [3.142, 2.856, 20.529], [6.289, 9.645, 20.527], [6.294, 6.264, 20.522], [6.289, 2.857, 20.528], [1.568, 9.652, 21.429], [1.58, 6.266, 21.405], [1.569, 2.856, 21.419], [4.715, 9.653, 21.426], [4.719, 6.265, 21.398], [4.714, 2.855, 21.416]]}}], "notes_on_the_results": {"notes": ["the search could add or remove atoms at the chemical potentials given, as if from a reservoir, and the interface energy includes what that gained; had the two crystals been their only source, with pure elements left over or the alloy's proportions shifted, the same cells would give 2.15 J/m², or less if those elements reacted in turn"]}, "run_times": ["structure search with the learned potential PET-MAD, 3 runs (117 to 225 atoms): 383 to 707 s each on 16 vCPUs (Intel Xeon).", "r²SCAN relaxation in our DFT code, 2 runs (127 to 225 atoms): 246 to 281 s each on 16 vCPUs (AMD EPYC).", "r²SCAN single point in our DFT code (127 atoms): 477 s on 16 vCPUs (AMD EPYC).", "r²SCAN single point in our DFT code (225 atoms): 402 s on 16 vCPUs (Intel Xeon)."]}